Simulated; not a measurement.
{"material": "amorphous Si₅₆H₄₄ at 1.948 g/cm³", "family": "covalent amorphous films", "design": {"base": "Si", "second": "H", "second_percent": 44, "third": null, "third_percent": 0, "fourth": null, "fourth_percent": 0, "packing": 94}, "nominal_atomic_percent": {"H": 44.0, "Si": 56.0}, "method": "One cell of this glass, which learned potentials quenched from the melt and DFT then relaxed. One cell's values scatter about the glass's. Springs hindered gas molecules from forming while it was hot, and where there is Si they also hinder any O from bonding to C or H. The density is an input. So fast a quench leaves far more dangling bonds than a real film has, and the composition may really crystallise or unmix. VASP then calculated the cells in r²SCAN+rVV10 at one k-point, without spin. A learned potential proposes how the ions follow a strain or a field, and directions in which it slides are pinned. That can leave one cell's modulus a fifth too high. The moduli are Voigt's averages, an upper bound. Neighbours are counted within 0.4 Å of the sum of their covalent radii but not across four-membered rings, and their means are over the atoms other than hydrogen. The mean bond length averages each kind of bond's median, and leaves out bonds to hydrogen. The formation energy is from the elements' crystals and molecules, with no correction. The electrons' responses are plain r²SCAN's. The spectrum is of independent electrons on a finer mesh, with the empty bands raised by HSE06's shift. The index is at 633 nm, from ε∞ in a finite field, with that spectrum's dispersion.", "check_against_measurements": {"summary": "Against measurements on deposited films, at their measured densities, this method's mean error, and its root-mean-square error in a change, were: Young's modulus 15% high and 31% (9 cases, and 4 with no value); index 31% high and 76% (10 cases, and 7 with no value); dielectric constant κ 4% low and 23% (13 cases, and 1 with no value). Over amorphous materials of all sorts, they were 1% high and 2% for 50 bond lengths, and 1% high and 13% for 53 coordination numbers. The index did no better than predicting no change. No formation energy or thermal conductivity was compared.", "properties": {"Young's modulus": {"bar": "missed, with an error in a change of 31%, against a bar of 22% and 143% for predicting no change", "least_change_taken_as_resolved": "37%"}, "dielectric constant κ": {"bar": "missed, with an error in a change of 23%, against a bar of 15% and 40% for predicting no change", "least_change_taken_as_resolved": "27%"}, "mean bond length": {"bar": "missed, with an error in a change of 2.7% among films, against a bar of 2% and 22% for predicting no change", "least_change_taken_as_resolved": "4%"}, "mean coordination number": {"bar": "missed, with an error in a change of 13% (15% among films), against a bar of 10% and 69% for predicting no change", "least_change_taken_as_resolved": "17%"}}, "failed": {"refractive index": "an error in a change of 76%, against a bar of 3.5% and 18% for predicting no change"}}, "atoms_in_the_cell": {"H": 64, "Si": 81}, "density_g_per_cm3": 1.948, "youngs_modulus_gpa": 66.234, "mean_coordination": 3.988, "mean_bond_length_angstrom": 2.325, "formation_energy_ev_per_atom": 0.19, "pressure_gpa": 3.546, "static_dielectric_constant": 10.455, "refractive_index": 3.249, "bulk_modulus_gpa": 46.392, "shear_modulus_gpa": 26.24, "electronic_dielectric_constant": 8.437, "hse06_gap_between_levels_at_gamma_ev": 1.166, "failures": [], "structure_from_the_learned_potential": {"cubic_cell_side_angstrom": 12.587, "positions_angstrom": {"H": [[10.266, 0.255, 8.061], [6.364, 9.237, 9.205], [7.659, 7.307, 7.806], [9.6, 5.676, 2.648], [6.719, 6.34, 10.783], [1.741, 0.736, 10.478], [5.137, 11.975, 5.708], [5.03, 10.97, 0.846], [1.232, 2.666, 3.516], [3.327, 11.779, 9.577], [9.526, 5.449, 6.249], [0.416, 4.285, 2.513], [5.021, 7.887, 10.547], [10.477, 1.405, 5.545], [12.204, 0.706, 8.562], [3.375, 3.726, 6.958], [0.905, 3.956, 6.745], [4.816, 5.922, 9.345], [4.189, 5.361, 5.464], [10.214, 6.889, 4.384], [6.301, 4.217, 10.866], [7.204, 0.825, 9.74], [10.578, 4.58, 4.255], [5.854, 5.657, 3.781], [12.387, 2.96, 5.329], [3.532, 12.479, 11.854], [2.782, 2.113, 12.3], [0.55, 5.704, 11.316], [6.03, 12.05, 11.259], [7.222, 3.228, 7.32], [4.683, 12.42, 7.857], [1.729, 3.306, 9.462], [5.373, 11.264, 3.093], [7.814, 7.763, 9.84], [3.658, 3.375, 9.824], [3.166, 1.821, 2.679], [7.961, 9.8, 0.096], [2.116, 4.872, 4.214], [9.863, 7.096, 7.27], [2.882, 9.618, 9.575], [11.886, 11.919, 9.859], [8.641, 5.51, 8.686], [2.474, 5.597, 9.193], [1.367, 0.789, 0.964], [5.581, 4.684, 7.256], [6.234, 6.715, 6.05], [11.336, 1.614, 11.686], [0.917, 11.345, 8.403], [1.884, 4.087, 12.352], [5.115, 2.029, 8.539], [6.069, 0.458, 1.736], [3.805, 6.621, 7.216], [4.671, 10.231, 10.63], [7.167, 10.293, 4.88], [2.497, 0.729, 7.697], [7.253, 10.931, 1.906], [1.63, 2.922, 1.675], [3.628, 12.431, 1.892], [2.361, 5.158, 1.835], [8.384, 3.419, 5.078], [11.416, 2.862, 3.11], [8.163, 5.508, 4.563], [1.797, 2.089, 5.882], [1.616, 11.05, 11.191]], "Si": [[5.721, 9.192, 10.535], [0.272, 3.476, 9.66], [8.89, 10.896, 9.936], [9.234, 2.946, 0.992], [3.173, 0.339, 10.486], [4.02, 11.858, 3.201], [1.402, 5.559, 12.528], [12.469, 2.335, 4.008], [10.391, 8.111, 8.218], [1.21, 11.598, 5.302], [6.14, 2.833, 11.412], [5.272, 5.676, 0.672], [5.424, 2.529, 4.763], [11.074, 11.103, 10.79], [5.896, 11.576, 7.876], [3.418, 6.556, 12.082], [7.7, 8.045, 2.942], [11.915, 5.426, 8.949], [10.925, 12.241, 0.219], [7.21, 6.461, 12.182], [7.343, 12.388, 2.142], [6.864, 11.999, 10.022], [12.107, 2.899, 11.773], [8.18, 5.766, 3.102], [12.071, 8.916, 10.997], [10.861, 7.991, 3.612], [6.874, 7.89, 6.703], [0.41, 7.213, 3.423], [5.415, 8.549, 3.106], [6.892, 8.801, 12.438], [3.086, 4.921, 3.096], [5.017, 9.498, 1.035], [9.676, 4.877, 9.553], [9.02, 8.588, 10.046], [0.205, 12.528, 1.623], [10.194, 11.724, 3.802], [2.407, 0.781, 6.215], [10.885, 4.438, 0.512], [4.295, 8.968, 5.157], [12.295, 0.093, 3.895], [5.496, 3.406, 0.999], [10.59, 4.559, 5.733], [1.103, 6.862, 5.669], [8.174, 0.296, 4.272], [9.389, 11.67, 7.802], [10.836, 10.059, 7.118], [7.649, 2.555, 4.126], [12.462, 7.649, 9.09], [4.511, 2.161, 9.893], [8.331, 2.125, 11.561], [1.47, 2.453, 0.31], [7.616, 0.007, 6.627], [10.23, 9.744, 4.975], [4.882, 6.338, 2.864], [9.405, 2.505, 9.54], [3.39, 6.89, 5.81], [3.305, 8.588, 8.581], [10.543, 10.597, 1.769], [10.211, 7.907, 11.982], [9.5, 5.727, 11.746], [3.514, 6.535, 9.714], [1.766, 8.821, 2.483], [4.154, 2.907, 2.831], [8.94, 0.683, 0.656], [11.501, 2.012, 8.528], [9.635, 8.513, 1.649], [1.293, 9.846, 12.008], [12.58, 5.133, 6.728], [2.975, 8.624, 0.44], [4.386, 0.518, 5.1], [7.474, 3.749, 2.159], [10.264, 2.45, 6.588], [12.568, 5.499, 1.803], [8.024, 9.072, 5.017], [0.294, 10.264, 1.472], [1.294, 8.451, 7.405], [2.661, 10.218, 4.104], [4.646, 4.086, 6.286], [8.18, 2.116, 7.567], [0.462, 10.582, 7.212], [5.166, 9.388, 7.291]]}}, "structure_relaxed_by_dft": {"cubic_cell_side_angstrom": 12.587, "positions_angstrom": {"H": [[10.314, 0.243, 7.944], [6.41, 9.824, 9.442], [7.949, 8.979, 7.887], [9.612, 5.736, 2.615], [6.775, 6.196, 10.725], [1.791, 0.623, 10.348], [5.102, 11.918, 5.618], [5.081, 10.824, 0.875], [1.335, 2.497, 3.32], [3.503, 11.686, 9.598], [9.611, 5.472, 6.249], [0.553, 4.265, 2.38], [5.564, 7.675, 9.811], [10.568, 1.422, 5.573], [12.231, 0.703, 8.559], [3.821, 2.749, 7.451], [0.932, 3.857, 6.808], [4.71, 5.828, 9.203], [3.277, 4.478, 5.962], [10.161, 6.93, 4.452], [6.293, 4.211, 10.824], [7.09, 0.862, 10.077], [10.595, 4.544, 4.23], [5.935, 5.457, 4.098], [12.488, 3.204, 5.036], [3.446, 12.373, 11.913], [2.725, 2.064, 12.115], [0.687, 5.723, 11.266], [5.901, 11.685, 11.153], [7.235, 3.253, 7.376], [4.712, 0.191, 7.768], [1.747, 3.338, 9.482], [5.31, 11.166, 3.032], [7.742, 7.801, 9.816], [3.664, 3.304, 9.94], [3.241, 1.716, 2.535], [7.807, 9.797, 12.532], [1.966, 4.763, 4.131], [9.673, 7.117, 7.293], [2.637, 9.61, 9.54], [11.882, 11.92, 9.831], [8.588, 5.454, 8.697], [2.331, 5.709, 9.265], [1.389, 0.721, 1.045], [5.366, 4.611, 7.208], [6.907, 6.962, 7.051], [11.466, 1.646, 11.753], [0.849, 11.313, 8.352], [2.144, 4.182, 12.303], [5.339, 2.01, 8.822], [6.051, 0.449, 1.667], [4.044, 6.663, 7.066], [4.388, 9.635, 10.67], [7.136, 10.455, 4.634], [2.479, 0.626, 7.617], [7.262, 10.915, 1.876], [1.867, 2.938, 1.627], [3.652, 12.392, 1.727], [2.538, 5.363, 1.847], [8.347, 3.39, 5.175], [11.535, 2.82, 2.814], [8.276, 5.519, 4.628], [1.77, 2.05, 5.826], [1.527, 11.041, 11.141]], "Si": [[5.714, 9.001, 10.447], [0.284, 3.515, 9.666], [8.86, 10.943, 9.911], [9.24, 3.0, 1.013], [3.222, 0.233, 10.511], [3.978, 11.824, 3.058], [1.526, 5.665, 12.501], [12.536, 2.372, 3.819], [10.293, 8.114, 8.204], [1.108, 11.586, 5.238], [6.131, 2.908, 11.549], [5.333, 5.9, 0.951], [5.383, 2.484, 4.759], [11.043, 11.132, 10.767], [5.812, 11.788, 7.837], [3.589, 6.584, 12.048], [7.588, 7.988, 2.916], [11.888, 5.42, 8.885], [10.912, 12.254, 0.213], [7.189, 6.358, 12.151], [7.312, 12.379, 2.125], [6.794, 11.998, 9.994], [12.138, 2.98, 11.794], [8.219, 5.775, 3.168], [12.006, 8.914, 10.964], [10.806, 7.977, 3.6], [6.97, 8.444, 6.895], [0.375, 7.188, 3.453], [5.297, 8.437, 3.179], [6.827, 8.676, 12.412], [3.061, 4.818, 3.127], [4.987, 9.351, 1.055], [9.66, 4.835, 9.533], [8.955, 8.627, 10.045], [0.214, 12.516, 1.599], [10.15, 11.769, 3.745], [2.377, 0.725, 6.135], [10.894, 4.493, 0.518], [4.183, 9.172, 5.177], [12.226, 0.143, 3.862], [5.498, 3.592, 1.069], [10.661, 4.573, 5.714], [1.282, 6.799, 5.63], [8.129, 0.307, 4.259], [9.384, 11.685, 7.77], [10.763, 10.033, 7.058], [7.629, 2.571, 4.167], [12.387, 7.647, 9.038], [4.553, 2.115, 10.075], [8.317, 2.168, 11.612], [1.592, 2.731, 0.21], [7.621, 0.043, 6.608], [10.171, 9.781, 4.898], [4.738, 6.256, 3.681], [9.403, 2.446, 9.573], [3.624, 6.955, 5.659], [3.2, 8.635, 8.551], [10.472, 10.589, 1.726], [10.139, 7.916, 11.969], [9.487, 5.714, 11.73], [3.499, 6.564, 9.661], [1.702, 8.773, 2.436], [4.156, 2.847, 2.801], [8.955, 0.732, 0.715], [11.513, 2.004, 8.575], [9.546, 8.508, 1.645], [1.212, 9.86, 11.989], [0.094, 5.088, 6.686], [2.908, 8.618, 0.395], [4.356, 0.447, 4.976], [7.488, 3.795, 2.22], [10.319, 2.47, 6.607], [0.052, 5.51, 1.763], [7.919, 9.199, 4.885], [0.208, 10.233, 1.465], [1.232, 8.402, 7.343], [2.555, 10.266, 3.985], [4.427, 3.709, 6.5], [8.21, 2.143, 7.564], [0.396, 10.541, 7.16], [4.988, 9.639, 7.281]]}}, "run_times": ["melt and quenches on learned NEPs in LAMMPS, and an anneal on PET-MAD-S 1.6, 6 runs (145 to 146 atoms): 4,801 to 4,874 s each on 4 vCPUs (Intel Xeon).", "r²SCAN+rVV10 relaxation in VASP, 6 runs (145 to 146 atoms): 405 to 1,165 s each on 16 vCPUs (AMD EPYC).", "r²SCAN response to a field in VASP, 2 runs (145 atoms): 696 to 1,227 s each on 16 vCPUs (AMD EPYC).", "r²SCAN+rVV10 force constants in VASP, 2 runs (145 atoms): 486 to 508 s each on 16 vCPUs (AMD EPYC, Intel Xeon).", "r²SCAN+rVV10 elastic constants in VASP, 6 runs (145 to 146 atoms): 498 to 914 s each on 16 vCPUs (AMD EPYC, Intel Xeon).", "HSE06 levels in VASP, 4 runs (145 to 146 atoms): 64 to 90 s each on 16 vCPUs (AMD EPYC, Intel Xeon).", "r²SCAN optical spectrum in VASP, 4 runs (145 to 146 atoms): 202 to 417 s each on 16 vCPUs (AMD EPYC, Intel Xeon).", "r²SCAN response to a field in VASP, with no result, 2 runs: 47 to 49 s each on 16 vCPUs (AMD EPYC)."]}